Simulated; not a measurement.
{"fragment": "CH2CHC(C)O", "formula": "C4H3O", "face": "Mo(321)", "about": "Part of a network of reactions for the thermal atomic layer deposition of Mo on itself. The slab was cut from the crystal at rev-vdW-DF2's lattice (a = 3.149 Å), and is 8.2 Å thick, with its lowest 45% of atoms held. It has narrow (110) terraces, between close-packed steps. In rev-vdW-DF2's tests of this slab with Cl, CO and an adatom, a finer k-mesh than the energies' moved an energy of adsorption by up to 0.02 eV (0.9%), a wider cell (where the site was the same) by 0.010 eV (0.5%), and more held layers by 0.007 eV (0.4%), where the percentages are of those energies' mean size.", "method": "Plane-wave PAW DFT. rev-vdW-DF2 made the structures and vibrations, from starts that learned potentials proposed, and r²SCAN+rVV10, optB88-vdW and RPBE are single points on those structures. optB88-vdW is close kin to rev-vdW-DF2, so their agreement shows little, and RPBE has no dispersion, so it binds large fragments too weakly. A star marks what is adsorbed. Each fragment is alone in its cell on a clean face, where a film that grows is crowded and rough. Energies are electronic, with no zero-point energy unless they say so. The slab is Mo66, with its lowest 30 atoms held, in a cell of 1.11 nm² by 25 Å, with a dipole correction. Its k-mesh is 2×2 shifted for structures and 3×3 for energies, which are extrapolated from a Gaussian smearing of 0.2 eV. Each energy had a search for lower electronic states. rev-vdW-DF2's also tested for a magnet, and the other methods have spin only where it found one. Free molecules and solids were relaxed in rev-vdW-DF2 too, in cells and meshes of their own, and each method has one cutoff for them and the slab. Atoms count as bonded within 1.22 times the sum of their covalent radii plus 0.1 Å, and hollows of different stacking aren't told apart. Wavenumbers are with the slab held still, so by the reduced mass the stretch of a bond to one of its atoms is too low, by up to about half where that atom is much the lighter.", "search": "The learned potential PET-MAD relaxed 112 starts, which were made by docking it at random sites. It then tried 96 changes to the lowest. Another learned potential relaxed 144 more starts. DFT relaxed 5 of the proposed structures.", "known_errors": ["Against 9 binding energies of H, O and small molecules on Ru, Rh and Ir, derived from measurements, the mean absolute error was 0.33 eV (29% of the mean size) in rev-vdW-DF2, 0.49 (43%) in r²SCAN+rVV10, 0.33 (29%) in optB88-vdW and 0.29 (25%) in RPBE. In rev-vdW-DF2, all of them were too strong. RPBE's error is mostly that of NH₃ and two alkanes, which it binds too weakly or not at all. In rev-vdW-DF2, 7 differences between them of over 0.2 eV (0.61 on average) were 25% off, and 100% had the right sign. So rev-vdW-DF2 missed our pass mark (0.2 eV and 25%, with differences under 50% off and 85% right in sign). Trends between faces are barely tested. No measured case had a halogen, a precursor or a large ligand, or was on Mo or a compound.", "A random 75 early fragments were searched again, about three times as hard and from another seed. In rev-vdW-DF2 that found a state over 0.1 eV lower (3% of a mean formation energy) in 6 of them, by at most 0.8 eV. The larger ones among them had had about 50 to 65 starts on PET-MAD, where later ones have 112."], "first_starts_that_became_something_else_on_PET-MAD": {"CH2CHCC* + O*": 1, "CCHC(C)O* + 2 H*": 1, "CH2CHCCO*": 1}, "formation_energy_eV": {"reaction": "4 CH4(g) + H2O(g) → CH2CHC(C)O* + 7.5 H2(g)", "rev-vdW-DF2": 2.19, "r²SCAN+rVV10": 2.52, "optB88-vdW": 2.22, "RPBE": 3.85, "range": "1.66 eV, 62% of their mean size (0.33 eV without RPBE)", "signs": "agree"}, "in_rev-vdW-DF2": {"bonded": "C to 4 Mo; C to 1 Mo (×2); O to 1 Mo; C to 2 Mo", "bonds_to_the_slab_Å": {"C1–Mo(s)": [2.15, 2.19, 2.33, 2.41], "C2–Mo(s)": [2.29], "O3–Mo(s)": [1.99], "C4–Mo(s)": [2.23], "C6–Mo(s)": [2.34, 2.4]}, "own_bonds_Å": {"C1–C2": 1.47, "C2–O3": 1.37, "C2–C4": 1.42, "C4–H5": 1.09, "C4–C6": 1.46, "C6–H7": 1.1, "C6–H8": 1.11}, "bader_charge_e": -1.85, "bader_charges_e": {"C1": -0.87, "C2": 0.44, "O3": -1.06, "C4": -0.14, "H5": 0.06, "C6": -0.35, "H7": 0.03, "H8": 0.04}, "work_function_eV": {"clean": 4.45, "with_it": 4.41}, "d_band_centre_of_the_bonded_atoms_when_clean_eV": -0.19, "largest_move_of_a_slab_atom_Å": 0.28, "wavenumbers_cm-1": "143 167 218 265 332 366 408 458 535 571 614 673 768 863 906 1019 1076 1132 1235 1369 1380 2882 2990 3069", "poses_and_their_eV_above_it_on_the_structures_mesh": [["C to 4 Mo; C to 1 Mo (×2); O to 1 Mo; C to 2 Mo", 0.0], ["C to 3 Mo; C to 2 Mo (×2); O to 2 Mo; C to 1 Mo", 0.14], ["C to 4 Mo; C to 1 Mo (×2); O to 2 Mo; C to 3 Mo; H to 1 Mo", 0.15], ["C to 4 Mo; C to 2 Mo; O to 2 Mo; C to 1 Mo; C to 3 Mo; H to 1 Mo", 0.25]], "structure_Å": "C1 0.00 0.00 0.23; C2 -0.81 -0.32 1.42; O3 -1.95 0.41 1.65; C4 -0.66 -1.51 2.17; H5 -1.42 -1.70 2.94; C6 0.34 -2.54 1.89; H7 0.29 -3.37 2.61; H8 1.38 -2.17 1.74; Mo(s) -1.23 0.50 -1.50; Mo(s) 0.84 -1.38 -1.44; Mo(s) 1.68 1.02 -0.64; Mo(s) -1.08 -2.15 0.07; Mo(s) -3.21 -0.09 0.19; Mo(s) 0.79 -4.01 0.05"}, "run_times": ["a search for a fragment's poses with the learned potential PET-MAD (74 atoms): 385 s on 16 vCPUs (AMD EPYC).", "relaxations with a learned potential, and not DFT (74 atoms): 31 s on one shared H100.", "rev-vdW-DF2 relaxation of a slab, 6 runs (66 to 74 atoms): 29 to 344 s each on 16 vCPUs (AMD EPYC, Intel Xeon).", "rev-vdW-DF2 single point on a slab, with a search for lower electronic states, 3 runs (66 to 74 atoms): 16 to 722 s each on 16 vCPUs (AMD EPYC, Intel Xeon).", "r²SCAN+rVV10 single point on a slab, with a search for lower electronic states, 2 runs (66 to 74 atoms): 117 to 144 s each on 16 vCPUs (AMD EPYC).", "optB88-vdW single point on a slab, with a search for lower electronic states, 2 runs (66 to 74 atoms): 36 to 186 s each on 16 vCPUs (AMD EPYC, Intel Xeon).", "RPBE single point on a slab, with a search for lower electronic states, 2 runs (66 to 74 atoms): 34 to 83 s each on 16 vCPUs (AMD EPYC).", "rev-vdW-DF2 force constants of an adsorbate by finite differences in the DFT code, 2 runs (74 atoms): 453 to 1,750 s each on 16 vCPUs (AMD EPYC, Intel Xeon)."]}